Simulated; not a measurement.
{"material": "amorphous SiO₂/largely crystalline HfO₂ with an oxide layer of 75% Dy and 25% Sr", "family": "dipole layers between amorphous silica and largely crystalline hafnia", "design": {"dopant": "Dy", "codopant": "Sr", "share": 25}, "added_cations_1e14_per_cm2": {"Dy": 5.44, "Sr": 1.81}, "method": "Learned potentials made this structure. NEP89 quenched the two films, and PET-MAD relaxed them, and then, with every mass set to 25 u, melted the middle of the stack at 5000 K, held it at 3200 K for 4.5 ps, cooled it to 1400 K in 9 ps and then to 100 K, and relaxed it. r²SCAN in our DFT code at 500 eV (PAW, Γ point, dipole correction) then relaxed it for up to 12 steps, towards 0.12 eV/Å. Atoms tagged 0 stayed where the potentials put them, and those tagged 2 moved as one body. The undoped stacks' and crystalline oxides' values were calculated beforehand in our DFT code, with the same PAW files. A threshold shift is the vacuum step of a blank, which is the same stack with a layer of HfO₂, less this stack's. The learned potential is poor for open 4f shells, so it melted Y in place of Dy, and only the DFT relaxation tells the two apart. There Dy is trivalent, with its 4f electrons held in the core, so their levels are left out of the gap.", "check_against_measurements": "This method missed its check: for six elements, differences between mean shifts were 0.32 V off, where 0.25 was allowed and predicting no change gives 0.44. That supports a large change's direction, and not its size. The other quantities are unchecked. Measured with Dy alone, in other stacks: about −0.25 V from a 1 nm cap, of which an unknown share reached the interface (Van Elshocht et al., Journal of Vacuum Science and Technology B 27, 209, 2009). Measured with Sr alone, in other stacks: the most negative of five caps of unknown dose (Kirsch et al., Applied Physics Letters, 2008), whose shifts were 0.25 to 0.6 V in size (Sivasubramani et al., VLSI Symposium 2007).", "limits": "There is no silicon channel, gate metal or fixed charge, and the layer was put at the interface by hand. The potentials have no explicit long-range electrostatics. PET-MAD's energies favour large dipoles more than r²SCAN's do, so it probably exaggerates differences between layers. The slab's free faces can set its gap. The melt's height is fixed by an assumed volume for each oxide, which the added thickness mostly repeats.", "note": "This is one small glass. Its step scatters from glass to glass by 0.6 to 1.2 V, depending on the layer, so only the mean of many is a prediction. A state's shares are as our DFT code divides it among the atoms, and another division would give other shares.", "caution": "Some of these results are doubtful; see the notes after them.", "zero_of_the_shifts": "The blank only adds HfO₂ to HfO₂, which should shift nothing, yet its vacuum step lies 0.26 ± 0.05 V from that of the stack with no layer, for an unknown cause. So the zero of these shifts is unsure by about that much, and those from the blank were mostly more negative than the measured ones.", "threshold_shift_of_all_cells_V": {"mean": -0.654, "standard_error": 0.077, "cells": 128, "mean_from_the_stack_with_no_layer": -0.39}, "r2SCAN": {"vacuum_step_hafnia_less_silica_eV": 0.313, "slab_gap_eV": 3.6, "highest_filled_state_shares": {"O": 0.95, "Si": 0.0, "Hf": 0.05, "Dy": 0.0, "Sr": 0.0}, "lowest_empty_state_shares": {"O": 0.66, "Si": 0.31, "Hf": 0.0, "Dy": 0.02, "Sr": 0.01}, "threshold_shift_V": -1.289, "largest_force_left_eV_per_angstrom": 0.248, "dopants": {"Dy": {"effective_coordination_number": 5.1, "oxygen_bond_angstrom": 2.238, "share_of_its_oxygens_on_Si": 0.44, "share_of_its_oxygens_on_Hf": 0.6}, "Sr": {"effective_coordination_number": 5.03, "oxygen_bond_angstrom": 2.515, "share_of_its_oxygens_on_Si": 0.73, "share_of_its_oxygens_on_Hf": 0.36}}, "Si_O_Si_bridges": 42, "oxygens_on_one_Si": 12, "O_O_bonds": 0}, "structure_from_the_learned_potentials": {"cell_angstrom": [10.5, 10.5, 29.0], "elements": "O O O O O O Si O Si Si Si O O O O O Si Si Si O O O O O O Si Si Si O O O Si O O O O Si O O O O Si O O O O Si Si O O Si Si O O Si O O O O O Si Si Si Si O O O Si O O O Si O O Hf O O Hf O Hf O O O Hf O Hf O O O O Hf O Hf Hf Hf Hf O O O O O O Hf O O O Hf O Hf O O O O Hf O O Hf Hf O O O Hf O O Hf O Hf O O O Hf Hf O O O Hf Hf O O O O Hf O O O O O Dy O O Dy O Dy O Sr O Dy O Dy O Sr O Dy", "tags": "1011100110110100010100100110001000010111100100001000111100111110010101012111221222212211122121112112112221111211222212122112211221112212211122211111111111111111111", "positions_angstrom": [[7.814, 2.683, 9.635], [5.072, 6.774, 6.502], [6.365, 4.939, 9.251], [7.473, 4.048, 11.561], [2.034, 9.783, 12.538], [7.881, 7.636, 6.165], [1.552, 8.604, 6.507], [5.786, 9.591, 10.124], [4.774, 5.391, 9.564], [4.148, 9.952, 6.34], [8.417, 0.05, 11.861], [4.843, 7.048, 9.96], [2.979, 3.093, 6.409], [1.891, 3.311, 14.126], [3.766, 5.393, 8.232], [9.77, 1.144, 8.596], [4.413, 2.364, 6.641], [7.489, 7.728, 12.569], [8.202, 1.289, 9.0], [3.513, 5.201, 13.961], [1.189, 4.68, 7.991], [5.832, 3.13, 6.333], [0.974, 1.652, 12.237], [2.469, 7.542, 7.372], [9.342, 5.638, 5.444], [3.457, 9.527, 13.37], [0.54, 2.475, 13.612], [9.357, 4.074, 5.89], [6.7, 7.83, 8.356], [0.802, 9.751, 7.371], [0.821, 6.137, 10.264], [0.252, 5.694, 8.852], [4.373, 0.968, 5.792], [9.897, 6.681, 7.852], [2.63, 5.498, 5.909], [7.253, 7.453, 10.94], [3.447, 0.871, 8.794], [5.851, 1.618, 11.484], [0.834, 10.163, 10.143], [8.66, 2.865, 17.996], [3.67, 0.012, 14.622], [7.42, 2.819, 6.612], [1.883, 1.278, 8.61], [1.003, 5.771, 13.217], [0.444, 3.66, 5.802], [4.423, 2.023, 8.229], [1.805, 4.212, 6.534], [0.62, 0.262, 8.61], [7.546, 9.388, 12.57], [3.784, 10.035, 7.932], [9.432, 7.019, 6.311], [6.34, 7.835, 6.779], [10.491, 1.573, 14.844], [9.182, 4.953, 9.722], [6.156, 8.022, 9.87], [4.102, 4.7, 10.791], [8.34, 2.939, 5.204], [7.462, 1.465, 7.546], [6.335, 7.163, 13.494], [3.726, 0.655, 10.358], [1.946, 4.984, 14.315], [7.684, 4.253, 9.898], [5.092, 0.208, 11.099], [3.541, 6.37, 6.957], [8.438, 3.956, 7.288], [8.114, 0.198, 10.226], [2.795, 9.296, 5.634], [6.921, 2.604, 12.286], [5.598, 9.187, 6.214], [9.921, 10.098, 12.221], [0.24, 7.899, 5.768], [0.883, 0.09, 11.729], [7.686, 3.153, 21.777], [1.041, 1.426, 20.026], [9.865, 4.618, 18.095], [6.045, 10.42, 17.876], [7.686, 10.154, 21.778], [3.847, 1.399, 22.275], [7.315, 0.857, 15.34], [1.182, 6.648, 23.37], [7.73, 1.401, 23.735], [10.214, 6.65, 21.976], [10.213, 3.15, 21.978], [7.355, 3.144, 19.668], [2.477, 4.899, 23.746], [1.182, 3.148, 23.37], [0.763, 10.341, 18.061], [3.558, 4.905, 20.147], [8.851, 4.746, 19.929], [7.729, 4.9, 23.733], [6.437, 3.148, 23.364], [3.524, 8.45, 20.149], [9.1, 4.899, 22.262], [2.122, 3.249, 19.614], [4.938, 4.938, 18.31], [7.382, 10.176, 19.661], [0.036, 1.399, 23.79], [0.68, 3.001, 18.064], [9.238, 4.69, 16.12], [5.29, 1.398, 23.796], [3.476, 3.236, 18.195], [1.059, 5.128, 19.292], [1.183, 10.148, 23.37], [0.035, 4.9, 23.792], [2.436, 6.652, 21.789], [6.014, 3.168, 18.155], [5.648, 0.044, 15.855], [6.327, 4.933, 19.922], [4.747, 1.548, 18.459], [10.212, 10.148, 21.979], [8.787, 1.416, 20.189], [3.53, 1.414, 20.126], [4.96, 10.148, 21.983], [6.436, 6.647, 23.364], [2.477, 1.402, 23.747], [5.289, 8.397, 23.795], [2.368, 6.64, 19.679], [9.1, 1.399, 22.263], [8.767, 10.223, 18.169], [2.435, 3.153, 21.787], [7.687, 6.652, 21.777], [7.528, 6.653, 19.58], [1.117, 8.24, 19.374], [2.477, 8.401, 23.744], [3.849, 8.398, 22.273], [8.884, 8.421, 20.09], [9.991, 8.556, 18.238], [5.289, 4.898, 23.795], [7.729, 8.4, 23.732], [6.226, 6.555, 18.034], [2.215, 10.168, 19.632], [10.066, 1.385, 18.649], [0.035, 8.397, 23.792], [4.96, 3.148, 21.983], [3.544, 6.57, 18.085], [6.437, 10.147, 23.365], [9.1, 8.398, 22.262], [6.407, 8.434, 19.8], [4.655, 1.697, 16.335], [9.139, 6.651, 18.13], [4.961, 6.648, 21.981], [3.847, 4.898, 22.274], [2.435, 10.155, 21.788], [5.219, 8.588, 16.064], [9.858, 3.561, 13.313], [4.706, 9.853, 12.39], [3.439, 10.3, 18.071], [4.865, 6.79, 14.98], [8.168, 1.543, 12.49], [8.892, 6.966, 13.011], [8.492, 2.637, 15.235], [5.039, 4.874, 16.19], [4.87, 8.398, 18.26], [6.433, 3.081, 13.752], [1.522, 10.244, 15.837], [3.384, 7.973, 13.736], [10.05, 6.504, 15.197], [10.48, 8.294, 16.274], [9.808, 5.312, 11.916], [1.414, 5.523, 15.715], [2.91, 6.546, 11.712], [6.248, 1.383, 19.941], [4.506, 3.317, 14.924]]}, "structure_after_r2SCAN": {"cell_angstrom": [10.5, 10.5, 29.0], "elements": "O O O O O O Si O Si Si Si O O O O O Si Si Si O O O O O O Si Si Si O O O Si O O O O Si O O O O Si O O O O Si Si O O Si Si O O Si O O O O O Si Si Si Si O O O Si O O O Si O O Hf O O Hf O Hf O O O Hf O Hf O O O O Hf O Hf Hf Hf Hf O O O O O O Hf O O O Hf O Hf O O O O Hf O O Hf Hf O O O Hf O O Hf O Hf O O O Hf Hf O O O Hf Hf O O O O Hf O O O O O Dy O O Dy O Dy O Sr O Dy O Dy O Sr O Dy", "tags": "1011100110110100010100100110001000010111100100001000111100111110010101012111221222212211122121112112112221111211222212122112211221112212211122211111111111111111111", "positions_angstrom": [[7.822, 2.702, 9.6], [5.072, 6.774, 6.502], [6.345, 4.96, 9.182], [7.39, 4.107, 11.466], [1.979, 9.853, 12.472], [7.881, 7.636, 6.165], [1.552, 8.604, 6.507], [5.766, 9.654, 9.964], [4.771, 5.422, 9.571], [4.148, 9.952, 6.34], [8.36, 0.096, 11.834], [4.804, 7.088, 9.917], [2.979, 3.093, 6.409], [1.707, 3.502, 13.995], [3.766, 5.393, 8.232], [9.77, 1.144, 8.596], [4.413, 2.364, 6.641], [7.311, 7.824, 12.516], [8.202, 1.289, 9.0], [3.237, 5.428, 14.067], [1.189, 4.68, 7.991], [5.832, 3.13, 6.333], [0.902, 1.706, 12.153], [2.469, 7.542, 7.372], [9.342, 5.638, 5.444], [3.437, 9.598, 13.232], [0.404, 2.618, 13.453], [9.357, 4.074, 5.89], [6.7, 7.83, 8.356], [0.802, 9.751, 7.371], [0.813, 6.17, 10.254], [0.252, 5.694, 8.852], [4.373, 0.968, 5.792], [9.897, 6.681, 7.852], [2.63, 5.498, 5.909], [7.216, 7.538, 10.884], [3.447, 0.871, 8.794], [5.826, 1.583, 11.435], [0.797, 10.149, 10.121], [8.763, 3.028, 17.487], [3.76, 0.264, 14.277], [7.42, 2.819, 6.612], [1.883, 1.278, 8.61], [0.795, 6.005, 13.28], [0.444, 3.66, 5.802], [4.423, 2.023, 8.229], [1.805, 4.212, 6.534], [0.62, 0.262, 8.61], [7.414, 9.484, 12.527], [3.784, 10.035, 7.932], [9.432, 7.019, 6.311], [6.34, 7.835, 6.779], [10.356, 1.769, 14.708], [9.176, 4.979, 9.673], [6.106, 8.069, 9.829], [4.124, 4.752, 10.823], [8.34, 2.939, 5.204], [7.462, 1.465, 7.546], [6.085, 7.215, 13.297], [3.691, 0.677, 10.354], [1.677, 5.142, 14.373], [7.675, 4.278, 9.832], [5.077, 0.189, 11.024], [3.541, 6.37, 6.957], [8.438, 3.956, 7.288], [8.085, 0.184, 10.189], [2.795, 9.296, 5.634], [6.886, 2.645, 12.175], [5.598, 9.187, 6.214], [9.857, 10.122, 12.19], [0.24, 7.899, 5.768], [0.812, 0.135, 11.69], [7.769, 3.396, 21.318], [1.133, 1.677, 19.588], [10.019, 4.836, 17.529], [6.131, 10.645, 17.512], [7.768, 10.397, 21.319], [3.93, 1.642, 21.816], [7.402, 0.886, 14.983], [1.265, 6.891, 22.911], [7.812, 1.644, 23.276], [10.297, 6.893, 21.517], [10.296, 3.393, 21.519], [7.495, 3.384, 19.218], [2.56, 5.142, 23.287], [1.265, 3.391, 22.911], [0.862, 10.564, 17.674], [3.67, 5.16, 19.682], [8.962, 4.997, 19.376], [7.812, 5.144, 23.274], [6.52, 3.391, 22.905], [3.614, 8.678, 19.697], [9.182, 5.142, 21.803], [2.199, 3.493, 19.169], [5.048, 5.144, 17.935], [7.471, 10.423, 19.221], [0.119, 1.642, 23.331], [0.792, 3.214, 17.602], [9.022, 4.905, 15.727], [5.373, 1.641, 23.336], [3.574, 3.469, 17.765], [1.168, 5.356, 18.855], [1.266, 10.391, 22.911], [0.118, 5.143, 23.333], [2.519, 6.895, 21.329], [6.136, 3.389, 17.751], [5.695, 0.242, 15.488], [6.442, 5.178, 19.501], [4.855, 1.78, 18.075], [10.295, 10.391, 21.52], [8.882, 1.678, 19.73], [3.611, 1.645, 19.686], [5.043, 10.392, 21.524], [6.519, 6.89, 22.904], [2.56, 1.645, 23.288], [5.372, 8.64, 23.336], [2.466, 6.864, 19.207], [9.182, 1.642, 21.804], [8.862, 10.469, 17.744], [2.517, 3.396, 21.328], [7.77, 6.896, 21.318], [7.641, 6.874, 19.105], [1.227, 8.453, 18.921], [2.56, 8.644, 23.285], [3.932, 8.641, 21.814], [8.99, 8.613, 19.624], [10.092, 8.815, 17.82], [5.372, 5.141, 23.336], [7.812, 8.643, 23.273], [6.316, 6.788, 17.576], [2.314, 10.4, 19.197], [10.176, 1.613, 18.211], [0.118, 8.64, 23.333], [5.043, 3.392, 21.524], [3.647, 6.806, 17.56], [6.519, 10.39, 22.906], [9.183, 8.642, 21.803], [6.529, 8.654, 19.381], [4.754, 1.924, 15.981], [9.252, 6.917, 17.534], [5.044, 6.891, 21.522], [3.93, 5.141, 21.815], [2.517, 10.398, 21.329], [5.327, 8.818, 15.713], [9.768, 3.682, 13.031], [4.652, 9.655, 12.167], [3.533, 10.526, 17.634], [4.762, 6.927, 14.974], [8.162, 1.629, 12.345], [8.707, 7.113, 12.995], [8.353, 2.814, 15.153], [5.17, 4.957, 15.85], [4.974, 8.646, 17.897], [6.358, 3.14, 13.602], [1.572, 10.492, 15.471], [3.25, 8.119, 13.775], [9.781, 6.849, 15.06], [10.552, 8.637, 15.868], [9.694, 5.495, 11.879], [1.056, 5.573, 15.791], [2.88, 6.588, 11.783], [6.352, 1.63, 19.537], [4.399, 3.494, 14.622]]}, "notes_on_the_results": {"known_limit": "Where our DFT code holds a lanthanide's 4f shell in the core, it uses pslibrary's PAW files with an added f projector. That projector was set by agreement with VASP, so a repeat in VASP isn't wholly independent. "}, "run_times": ["melt and quench of 2 cells with the learned potential PET-MAD, 64 runs (163 atoms): 3,008 to 5,317 s each on 4 vCPUs (AMD EPYC, Intel Xeon).", "r²SCAN relaxation in our DFT code, 128 runs (163 atoms): 132 to 800 s each on 16 vCPUs (AMD EPYC, Intel Xeon).", "HSE06 single point in our DFT code, 4 runs (163 atoms): 485 to 1,202 s each on 16 vCPUs (AMD EPYC, Intel Xeon)."]}